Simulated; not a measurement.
{"formula": "Ca5Ni15B4", "space_group": "P6_3/mmc", "property": "electric field gradients and quadrupole couplings", "method": {"name": "r²SCAN", "program": "our DFT code", "known_error": "In our tests on 74 crystals, 83 quadrupole couplings of various elements lay typically 10% from the measured ones, and within 25% four times in five, though small ones can be far off."}, "notes": ["The gradients are for atoms at rest. Vzz is the tensor's principal value of largest size. A coupling is the size of eQVzz/h, for the isotope's tabulated quadrupole moment Q (Stone, IAEA, INDC(NDS)-0833, 2021). A site's number counts its element's sites in the structure's order."], "caution": "Some of these results are doubtful; see the notes after them.", "structure": {"cell": {"a": 5.05, "c": 27.585}, "sites": [["Ca", "2c", "1/3", "2/3", 0.25], ["Ca", "4f", "1/3", "2/3", 0.0185], ["Ca", "4f", "1/3", "2/3", 0.1313], ["Ni", "2a", 0, 0, 0], ["Ni", "2b", 0, 0, 0.25], ["Ni", "2d", "1/3", "2/3", 0.75], ["Ni", "12k", 0.1639, 0.3278, 0.578], ["Ni", "12k", 0.1673, 0.3346, 0.6777], ["B", "4e", 0, 0, 0.1284], ["B", "4f", "1/3", "2/3", 0.6267]], "relaxed_in": "r²SCAN", "starting_structure": "a measured one from the Crystallography Open Database"}, "values": {"sites": {"Ca1": {"Vzz_1e21_V_per_m2": 3.1, "asymmetry": 0.0, "isotope": "43Ca", "quadrupole_coupling_size_MHz": 3.06, "highest_NQR_line_MHz": 0.656}, "Ca2": {"Vzz_1e21_V_per_m2": -0.65, "asymmetry": 0.0, "isotope": "43Ca", "quadrupole_coupling_size_MHz": 0.641, "highest_NQR_line_MHz": 0.137}, "Ca3": {"Vzz_1e21_V_per_m2": 4.56, "asymmetry": 0.0, "isotope": "43Ca", "quadrupole_coupling_size_MHz": 4.5, "highest_NQR_line_MHz": 0.964}, "Ni1": {"Vzz_1e21_V_per_m2": -4.02, "asymmetry": 0.0, "isotope": "61Ni", "quadrupole_coupling_size_MHz": 15.8, "highest_NQR_line_MHz": 7.88}, "Ni2": {"Vzz_1e21_V_per_m2": -1.75, "asymmetry": 0.0, "isotope": "61Ni", "quadrupole_coupling_size_MHz": 6.85, "highest_NQR_line_MHz": 3.42}, "Ni3": {"Vzz_1e21_V_per_m2": -0.67, "asymmetry": 0.0, "isotope": "61Ni", "quadrupole_coupling_size_MHz": 2.62, "highest_NQR_line_MHz": 1.31}, "Ni4": {"Vzz_1e21_V_per_m2": -3.1, "asymmetry": 0.24, "isotope": "61Ni", "quadrupole_coupling_size_MHz": 12.1, "highest_NQR_line_MHz": 6.12}, "Ni5": {"Vzz_1e21_V_per_m2": -3.12, "asymmetry": 0.1, "isotope": "61Ni", "quadrupole_coupling_size_MHz": 12.2, "highest_NQR_line_MHz": 6.12}, "B1": {"Vzz_1e21_V_per_m2": -0.48, "asymmetry": 0.0, "Vzz_axis": "along c", "isotope": "11B", "quadrupole_coupling_size_MHz": 0.471, "highest_NQR_line_MHz": 0.235}, "B2": {"Vzz_1e21_V_per_m2": -0.47, "asymmetry": 0.0, "Vzz_axis": "along c", "isotope": "11B", "quadrupole_coupling_size_MHz": 0.461, "highest_NQR_line_MHz": 0.23}}}, "ground_state": {"method": "r²SCAN", "program": "our DFT code", "energy_above_hull_meV_per_atom": 0, "magnetic_order": "none"}, "notes_on_the_results": {"notes": ["By Löwdin's projections, B1's p orbital along the axis of Vzz holds 1.00 electrons, and the two across it 0.91 each on average; B2's p orbital along the axis of Vzz holds 1.02 electrons, and the two across it 0.92 each on average. These counts move charge from anions to cations, so they compare only between sites with like neighbours, and to about 0.03 electron. In our tests an imbalance of under 0.2 electron followed the gradient poorly.", "The gradient at Ni1, Ni2, Ni3, Ni4 and Ni5 is less sure than the known error says. In our repeats of gradients over 0.3 × 10²¹ V/m² that passed our other checks, our DFT code's and VASP's sizes differed by over a quarter at 17 of 48 sites of Ni and 12 of 44 of Ir, against 4% of all others.", "At Ca1, Ca2, Ca3, Ni1, Ni2, Ni3, Ni4 and Ni5, a coarser mesh of k-points may change the gradient by up to a quarter, or by 0.04 × 10²¹ V/m² where it is small."]}, "run_times": {"this_property": ["Our DFT code, r²SCAN single point with electric field gradients, 2 runs (48 atoms): 59 s (128 k-points) and 67 s (200 k-points) on 16 vCPUs (AMD EPYC).", "Our DFT code, r²SCAN single point (48 atoms, 200 k-points): 1.7 min on 16 vCPUs (AMD EPYC).", "Together these used 61 vCPU-minutes."]}}